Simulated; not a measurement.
{"formula": "AgZnInTe3", "space_group": "Cm", "property": "second-order optical susceptibility", "method": {"name": "r²SCAN perturbation theory to third order, for the electrons at low frequency with the ions held, on the structure from r²SCAN+rVV10", "program": "The DFT code, with our own scripts for the figures over directions", "known_error": "The error of these figures isn't known, since our tests against measurement counted no such run."}, "notes": ["The response has local fields but no excitons, and keeps r²SCAN's own gap, which is about 0.6 eV on its k-mesh, though a mesh can miss the band edges.", "The values leave out spin–orbit coupling.", "The remaining notes are on the crystal's structure and ground state.", "r²SCAN+rVV10 puts Cu's and Ag's filled d levels too high, so such a compound's gap is typically 0.6 to 1.1 eV too narrow, and can close.", "With spin–orbit coupling a gap in r²SCAN+rVV10 is usually too narrow, so it needn't be nearer the real one than the gap without."], "caution": "Some of these results are doubtful; see the notes after them.", "structure": {"cell": {"a": 14.823, "b": 4.45, "c": 6.367, "beta": 115.52}, "sites": [["Ag", "2a", 0, 0, 0], ["Zn", "2a", 0.3389, 0, 0.3382], ["In", "2a", 0.6688, 0, 0.6552], ["Te", "2a", 0.1746, 0, 0.9364], ["Te", "2a", 0.4945, 0, 0.2489], ["Te", "2a", 0.8377, 0, 0.5656]], "relaxed_in": "r²SCAN+rVV10", "starting_structure": "a calculated one, made by putting other elements into a structure from the Materials Project or the Crystallography Open Database and relaxing it with the learned potential PET-OMat"}, "values": {"powder_d_pm_per_V": null, "largest_d_with_pump_and_harmonic_polarised_alike_pm_per_V": null}, "ground_state": {"method": "r²SCAN+rVV10", "program": "dft", "energy_above_hull_meV_per_atom": 14, "magnetic_order": "none"}, "notes_on_the_results": {"notes": ["This run failed a check, so its figures are only in these notes, as calculated, and aren't given as values. In r²SCAN+rVV10 the least direct gap is only 0.57 eV, under our limit of 0.7 eV, below which a response of third order depends strongly on the gap, and may not be converged.", "d = χ⁽²⁾/2 in pm/V, with x along a, y along b and z normal to both: d₁₁ = +131, d₃₂ = +118, d₁₃ = −83.7, d₃₁ = −68.3, d₁₂ = −31.1, d₃₃ = −30.9, and symmetry gives the rest.", "Kurtz and Perry's root mean square over orientations, as for a powder, is 108 pm/V. With the pump and its harmonic polarised alike, d reaches 153 pm/V, at θ = 78° from z and φ = 180° from x.", "The electrons' refractive index at low frequency is 3.004 for light polarised along b; 3.026 at θ = 79° from z and φ = 0° from x; 3.040 at θ = 11° from z and φ = 180° from x (x lies along a, and z is normal to a and b). Miller's ratio, the powder's d over the cube of the mean susceptibility of 8.14, is 0.200 pm/V. The run bounds its own numerical error at 0.42 pm/V in an entry of d."]}, "run_times": {"this_property": ["r²SCAN DFPT Raman tensors and χ⁽²⁾ with their ground state (6 atoms, 100 k-points, 847-point k-mesh for the density and further k-points of its own for the field's response): 44 s on one H100 GPU."]}}